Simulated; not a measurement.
{"series": "On SnF₄(001), one Sn atom takes one Me₂amd after another", "what_changes": "their number", "about": "These values are gathered from the members' own records, and the series may have further members that aren't given here. A pair of members is compared in the methods that have both. The methods disagree on it if two put it in opposite orders, each by more than any stated margin, and it's otherwise too close to tell if one is within that margin. Signs are counted likewise. A percentage is null where the mean size is within the margin. Agreement between methods doesn't show that they're right.", "quantities": [{"quantity": "the energy to take up the last ligand from its acid, in eV", "methods_and_checks": ["A model of a step in thermal atomic layer etching. Materials and reagents are varied systematically, so this pair needn't be a known or workable etch. Each value is the energy of its equation's right side less the left, so a large positive one is a very unfavourable step. What isn't in square brackets is a gas. Each gas is the one written molecule, though some would condense or form dimers, as those of Al and Ga do strongly. Plane-wave PAW DFT, with no zero-point terms. Learned potentials proposed the structures, r²SCAN+rVV10 converged them, and any other method is a single point on those. RPBE has no dispersion term, so can put a state that dispersion binds, as it does a large adsorbed molecule, far too high. This sort missed our check against the temperatures at which chlorosilanes and TiCl₄ begin to etch fluoride powders, which tests only an order. Over 17 cases, the energy of an atom's whole removal from one flat face in r²SCAN+rVV10 put 28 of 38 like pairs (74%) in the measured order, where the mark was 75% and chance gives 50%. Those cases rest on seven slabs, and no other ligand or sort of surface was tested. With two or more ligands on the atom, one search alone can miss a far lower form. "], "members": [{"member": "1", "note": "[surface] + H(Me₂amd) → [Sn with 1 Me₂amd] + HF. Me₂amd is N,N'-dimethylacetamidinate.", "r²SCAN+rVV10": -0.8, "HSE06-D3(BJ)": -0.8, "rev-vdW-DF2": -0.76, "RPBE": 0.15}, {"member": "2", "note": "[Sn with 1 Me₂amd] + H(Me₂amd) → [Sn with 2 Me₂amd] + HF. With 2 Me₂amd, the Sn atom has moved 2.1 Å from its site, and is already partly removed. Me₂amd is N,N'-dimethylacetamidinate.", "r²SCAN+rVV10": -0.13, "HSE06-D3(BJ)": -0.22, "rev-vdW-DF2": -0.48, "RPBE": 0.02}, {"member": "3", "note": "[Sn with 2 Me₂amd] + H(Me₂amd) → [Sn with 3 Me₂amd] + HF. With 2 Me₂amd, the Sn atom has moved 2.1 Å from its site, and is already partly removed. With 3 Me₂amd, the Sn atom has moved 3.1 Å from its site, and is already partly removed. Me₂amd is N,N'-dimethylacetamidinate.", "r²SCAN+rVV10": 0.38, "HSE06-D3(BJ)": 0.27, "rev-vdW-DF2": 0.25, "RPBE": 1.23}], "agreement": {"margin": 0.03, "all methods but RPBE": {"on_each_member's_sign": {"agree": 3, "disagree": 0}, "on_each_pair's_order": {"agree": 3, "disagree": 0}}, "all methods": {"on_each_member's_sign": {"agree": 1, "disagree": 1, "too_close_to_tell": 1}, "on_each_pair's_order": {"agree": 2, "disagree": 1}}, "HSE06-D3(BJ) against r²SCAN+rVV10": {"on_each_member's_sign": {"agree": 3, "disagree": 0}, "on_each_pair's_order": {"agree": 3, "disagree": 0}, "mean_difference": -0.0667, "mean_absolute_difference_as_percent_of_the_mean_size": 15.3, "mean_absolute_difference_in_changes_between_members_as_percent_of_their_mean_size": 9.3}, "rev-vdW-DF2 against r²SCAN+rVV10": {"on_each_member's_sign": {"agree": 3, "disagree": 0}, "on_each_pair's_order": {"agree": 3, "disagree": 0}, "mean_difference": -0.147, "mean_absolute_difference_as_percent_of_the_mean_size": 39.7, "mean_absolute_difference_in_changes_between_members_as_percent_of_their_mean_size": 33.1}, "RPBE against r²SCAN+rVV10": {"on_each_member's_sign": {"agree": 1, "disagree": 1, "too_close_to_tell": 1}, "on_each_pair's_order": {"agree": 2, "disagree": 1}, "mean_difference": 0.65, "mean_absolute_difference_as_percent_of_the_mean_size": 148.9, "mean_absolute_difference_in_changes_between_members_as_percent_of_their_mean_size": 67.8}}}, {"quantity": "the energy for the atom to leave with its ligands, in eV", "methods_and_checks": ["A model of a step in thermal atomic layer etching. Materials and reagents are varied systematically, so this pair needn't be a known or workable etch. Each value is the energy of its equation's right side less the left, so a large positive one is a very unfavourable step. What isn't in square brackets is a gas. Each gas is the one written molecule, though some would condense or form dimers, as those of Al and Ga do strongly. Plane-wave PAW DFT, with no zero-point terms. Learned potentials proposed the structures, r²SCAN+rVV10 converged them, and any other method is a single point on those. RPBE has no dispersion term, so can put a state that dispersion binds, as it does a large adsorbed molecule, far too high. This sort missed our check against the temperatures at which chlorosilanes and TiCl₄ begin to etch fluoride powders, which tests only an order. Over 17 cases, the energy of an atom's whole removal from one flat face in r²SCAN+rVV10 put 28 of 38 like pairs (74%) in the measured order, where the mark was 75% and chance gives 50%. Those cases rest on seven slabs, and no other ligand or sort of surface was tested. With two or more ligands on the atom, one search alone can miss a far lower form. "], "members": [{"member": "1", "note": "[Sn with 1 Me₂amd] → [vacancy] + SnF₃(Me₂amd).", "r²SCAN+rVV10": 4.69, "HSE06-D3(BJ)": 4.14, "rev-vdW-DF2": 3.4, "RPBE": 0.92}, {"member": "2", "note": "[Sn with 2 Me₂amd] → [vacancy] + SnF₂(Me₂amd)₂. With 2 Me₂amd, the Sn atom has moved 2.1 Å from its site, and is already partly removed.", "r²SCAN+rVV10": 4.74, "HSE06-D3(BJ)": 4.23, "rev-vdW-DF2": 3.81, "RPBE": 1.12, "ωB97M-V": 4.67}, {"member": "3", "note": "[Sn with 3 Me₂amd] → [vacancy] + SnF(Me₂amd)₃. With 3 Me₂amd, the Sn atom has moved 3.1 Å from its site, and is already partly removed.", "r²SCAN+rVV10": 5.08, "HSE06-D3(BJ)": 4.62, "rev-vdW-DF2": 4.23, "RPBE": 0.98}], "agreement": {"margin": 0.03, "all methods but RPBE": {"on_each_member's_sign": {"agree": 3, "disagree": 0}, "on_each_pair's_order": {"agree": 3, "disagree": 0}}, "all methods": {"on_each_member's_sign": {"agree": 3, "disagree": 0}, "on_each_pair's_order": {"agree": 2, "disagree": 1}}, "HSE06-D3(BJ) against r²SCAN+rVV10": {"on_each_member's_sign": {"agree": 3, "disagree": 0}, "on_each_pair's_order": {"agree": 3, "disagree": 0}, "mean_difference": -0.507, "mean_absolute_difference_as_percent_of_the_mean_size": 10.5, "mean_absolute_difference_in_changes_between_members_as_percent_of_their_mean_size": 23.1}, "rev-vdW-DF2 against r²SCAN+rVV10": {"on_each_member's_sign": {"agree": 3, "disagree": 0}, "on_each_pair's_order": {"agree": 3, "disagree": 0}, "mean_difference": -1.02, "mean_absolute_difference_as_percent_of_the_mean_size": 21.2, "mean_absolute_difference_in_changes_between_members_as_percent_of_their_mean_size": 112.8}, "RPBE against r²SCAN+rVV10": {"on_each_member's_sign": {"agree": 3, "disagree": 0}, "on_each_pair's_order": {"agree": 2, "disagree": 1}, "mean_difference": -3.83, "mean_absolute_difference_as_percent_of_the_mean_size": 79.2, "mean_absolute_difference_in_changes_between_members_as_percent_of_their_mean_size": 123.1}}}, {"quantity": "the energy of the whole removal from this site, in eV", "methods_and_checks": ["A model of a step in thermal atomic layer etching. Materials and reagents are varied systematically, so this pair needn't be a known or workable etch. Each value is the energy of its equation's right side less the left, so a large positive one is a very unfavourable step. What isn't in square brackets is a gas. Each gas is the one written molecule, though some would condense or form dimers, as those of Al and Ga do strongly. Plane-wave PAW DFT, with no zero-point terms. Learned potentials proposed the structures, r²SCAN+rVV10 converged them, and any other method is a single point on those. RPBE has no dispersion term, so can put a state that dispersion binds, as it does a large adsorbed molecule, far too high. This sort missed our check against the temperatures at which chlorosilanes and TiCl₄ begin to etch fluoride powders, which tests only an order. Over 17 cases, the energy of an atom's whole removal from one flat face in r²SCAN+rVV10 put 28 of 38 like pairs (74%) in the measured order, where the mark was 75% and chance gives 50%. Those cases rest on seven slabs, and no other ligand or sort of surface was tested. With two or more ligands on the atom, one search alone can miss a far lower form. "], "members": [{"member": "1", "note": "[surface] + H(Me₂amd) → [vacancy] + SnF₃(Me₂amd) + HF.", "r²SCAN+rVV10": 3.89, "HSE06-D3(BJ)": 3.34, "rev-vdW-DF2": 2.64, "RPBE": 1.06, "ωB97M-V": 3.65}, {"member": "2", "note": "[surface] + 2 H(Me₂amd) → [vacancy] + SnF₂(Me₂amd)₂ + 2 HF.", "r²SCAN+rVV10": 3.81, "HSE06-D3(BJ)": 3.21, "rev-vdW-DF2": 2.58, "RPBE": 1.28, "ωB97M-V": 3.56}, {"member": "3", "note": "[surface] + 3 H(Me₂amd) → [vacancy] + SnF(Me₂amd)₃ + 3 HF.", "r²SCAN+rVV10": 4.52, "HSE06-D3(BJ)": 3.87, "rev-vdW-DF2": 3.25, "RPBE": 2.37, "ωB97M-V": 4.22}], "agreement": {"margin": 0.03, "all methods but RPBE": {"on_each_member's_sign": {"agree": 3, "disagree": 0}, "on_each_pair's_order": {"agree": 3, "disagree": 0}}, "all methods": {"on_each_member's_sign": {"agree": 3, "disagree": 0}, "on_each_pair's_order": {"agree": 2, "disagree": 1}}, "HSE06-D3(BJ) against r²SCAN+rVV10": {"on_each_member's_sign": {"agree": 3, "disagree": 0}, "on_each_pair's_order": {"agree": 3, "disagree": 0}, "mean_difference": -0.6, "mean_absolute_difference_as_percent_of_the_mean_size": 14.7, "mean_absolute_difference_in_changes_between_members_as_percent_of_their_mean_size": 14.1}, "rev-vdW-DF2 against r²SCAN+rVV10": {"on_each_member's_sign": {"agree": 3, "disagree": 0}, "on_each_pair's_order": {"agree": 3, "disagree": 0}, "mean_difference": -1.25, "mean_absolute_difference_as_percent_of_the_mean_size": 30.7, "mean_absolute_difference_in_changes_between_members_as_percent_of_their_mean_size": 5.6}, "ωB97M-V against r²SCAN+rVV10": {"on_each_member's_sign": {"agree": 3, "disagree": 0}, "on_each_pair's_order": {"agree": 3, "disagree": 0}, "mean_difference": -0.263, "mean_absolute_difference_as_percent_of_the_mean_size": 6.5, "mean_absolute_difference_in_changes_between_members_as_percent_of_their_mean_size": 8.5}, "RPBE against r²SCAN+rVV10": {"on_each_member's_sign": {"agree": 3, "disagree": 0}, "on_each_pair's_order": {"agree": 2, "disagree": 1}, "mean_difference": -2.5, "mean_absolute_difference_as_percent_of_the_mean_size": 61.5, "mean_absolute_difference_in_changes_between_members_as_percent_of_their_mean_size": 95.8}}}, {"quantity": "the energy of the whole removal from the bulk crystal, in eV", "methods_and_checks": ["A model of a step in thermal atomic layer etching. Materials and reagents are varied systematically, so this pair needn't be a known or workable etch. Each value is the energy of its equation's right side less the left, so a large positive one is a very unfavourable step. What isn't in square brackets is a gas. Each gas is the one written molecule, though some would condense or form dimers, as those of Al and Ga do strongly. Plane-wave PAW DFT, with no zero-point terms. Learned potentials proposed the structures, r²SCAN+rVV10 converged them, and any other method is a single point on those. RPBE has no dispersion term, so can put a state that dispersion binds, as it does a large adsorbed molecule, far too high. This sort missed our check against the temperatures at which chlorosilanes and TiCl₄ begin to etch fluoride powders, which tests only an order. Over 17 cases, the energy of an atom's whole removal from one flat face in r²SCAN+rVV10 put 28 of 38 like pairs (74%) in the measured order, where the mark was 75% and chance gives 50%. Those cases rest on seven slabs, and no other ligand or sort of surface was tested. With two or more ligands on the atom, one search alone can miss a far lower form. "], "members": [{"member": "1", "note": "[Sn's share of the crystal] + H(Me₂amd) → SnF₃(Me₂amd) + HF.", "r²SCAN+rVV10": 1.46, "HSE06-D3(BJ)": 1.04, "rev-vdW-DF2": 0.83, "RPBE": -0.11, "ωB97M-V": 1.31}, {"member": "2", "note": "[Sn's share of the crystal] + 2 H(Me₂amd) → SnF₂(Me₂amd)₂ + 2 HF.", "r²SCAN+rVV10": 1.38, "HSE06-D3(BJ)": 0.91, "rev-vdW-DF2": 0.77, "RPBE": 0.11, "ωB97M-V": 1.22}, {"member": "3", "note": "[Sn's share of the crystal] + 3 H(Me₂amd) → SnF(Me₂amd)₃ + 3 HF.", "r²SCAN+rVV10": 2.09, "HSE06-D3(BJ)": 1.57, "rev-vdW-DF2": 1.44, "RPBE": 1.19, "ωB97M-V": 1.89}], "agreement": {"margin": 0.03, "all methods but RPBE": {"on_each_member's_sign": {"agree": 3, "disagree": 0}, "on_each_pair's_order": {"agree": 3, "disagree": 0}}, "all methods": {"on_each_member's_sign": {"agree": 2, "disagree": 1}, "on_each_pair's_order": {"agree": 2, "disagree": 1}}, "HSE06-D3(BJ) against r²SCAN+rVV10": {"on_each_member's_sign": {"agree": 3, "disagree": 0}, "on_each_pair's_order": {"agree": 3, "disagree": 0}, "mean_difference": -0.47, "mean_absolute_difference_as_percent_of_the_mean_size": 28.6, "mean_absolute_difference_in_changes_between_members_as_percent_of_their_mean_size": 14.1}, "rev-vdW-DF2 against r²SCAN+rVV10": {"on_each_member's_sign": {"agree": 3, "disagree": 0}, "on_each_pair's_order": {"agree": 3, "disagree": 0}, "mean_difference": -0.63, "mean_absolute_difference_as_percent_of_the_mean_size": 38.3, "mean_absolute_difference_in_changes_between_members_as_percent_of_their_mean_size": 5.6}, "ωB97M-V against r²SCAN+rVV10": {"on_each_member's_sign": {"agree": 3, "disagree": 0}, "on_each_pair's_order": {"agree": 3, "disagree": 0}, "mean_difference": -0.17, "mean_absolute_difference_as_percent_of_the_mean_size": 10.3, "mean_absolute_difference_in_changes_between_members_as_percent_of_their_mean_size": 7.0}, "RPBE against r²SCAN+rVV10": {"on_each_member's_sign": {"agree": 2, "disagree": 1}, "on_each_pair's_order": {"agree": 2, "disagree": 1}, "mean_difference": -1.25, "mean_absolute_difference_as_percent_of_the_mean_size": 75.9, "mean_absolute_difference_in_changes_between_members_as_percent_of_their_mean_size": 94.4}}}]}